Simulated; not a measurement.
{"formula": "CaPuPd2P2", "space_group": "P-3m1", "property": "relaxed structure and formation energy", "method": {"name": "r²SCAN", "program": "dft", "known_error": "On compounds of Pa to Cm in our tests, with or without rVV10, it missed over 50 measured formation enthalpies by 0.07 to 0.08 eV per atom and 147 volumes by 2.2% on average."}, "notes": ["A learned potential took the relaxation's first steps, and DFT finished it. No distortion of lower symmetry was looked for, except any that an order of spins or orbitals brings, so the crystal may be unstable against one.", "The values with spin–orbit coupling rest on a further run, with no atom moved and the spins started along c. All the others leave it out. With Pa to Cm we haven't tested the coupling's effect on the formation energy against measurement, and it can differ much between functionals and between programs.", "The hull is built from a list of measured and predicted phases of these elements, in the same method. Most of those were relaxed by a learned potential and then loosely by DFT, which in a few left the potential's cell as it was.", "In our tests the cohesive energies of 22 transition metals missed by 0.4 eV per atom on average, and a compound carries its elements' errors in proportion.", "In our tests the cohesive energies of Th to Cm missed by up to 1 eV per atom.", "The density takes Pu's mass number as 244.", "The states at the Fermi level are averaged over about 0.1 eV.", "Our list of phases has no other structure of this formula, so none was compared.", "A partly filled 5f shell has several states in r²SCAN, and a calculation can end in one that is up to 0.1 eV per atom above the lowest, with another gap and another ranking of the magnetic orders. In our tests, r²SCAN's volumes for metals with moments on plutonium ran from 6% too small to 10% too large.", "The moments on plutonium are the spins alone, without the orbital moment, which opposes the spin and is usually as large or larger. The real moments on plutonium, and their order, may be quite different, and in many such metals they vanish. With five 5f electrons plutonium's real moment is about 1 μB at most, and with six it is zero, so a larger spin here doesn't mean a larger real moment.", "Plutonium has no stable isotope, so this crystal is radioactive.", "DFT can miss strong correlation in the 5f bands of plutonium, so the real states at the Fermi level may be quite different.", "r²SCAN can give a metal moments that are too large, or that the real one lacks, and can choose the wrong order."], "values": {"formation_energy_eV_per_atom": -1.18, "energy_above_hull_meV_per_atom": 0, "cohesive_energy_eV_per_atom": 4.56, "band_gap_eV": 0.0, "states_at_fermi_level_per_eV_per_atom": 0.71, "unenhanced_sommerfeld_coefficient_mJ_per_K2_per_mol_of_atoms": 1.68, "density_g_per_cm3": 7.94, "volume_Å3_per_atom": 19.48, "magnetic_order": "antiferromagnetic", "kind_of_order_is_decided_in_this_method": true, "net_moment_μB_per_formula_unit": 0.0, "formation_energy_with_spin_orbit_eV_per_atom": -1.177, "band_gap_with_spin_orbit_eV": 0.0, "states_at_fermi_level_with_spin_orbit_per_eV_per_atom": 0.61, "dimensions_of_bonding": 3, "is_polar": false, "nearest_neighbours_Å": {"Pd–P": 2.41, "Pu–P": 3.02, "Ca–Pd": 3.08}, "neighbours": {"Ca": "6 Pd at 3.08 Å and 6 P at 3.17 Å [CaP₆ octahedron, angles 82 to 98°]", "Pu": "6 P at 3.02 Å and 6 Pd at 3.11 Å [PuP₆ octahedron]", "Pd": "3 P at 2.41 Å, 3 Ca at 3.08 Å and 3 Pu at 3.11 Å [PdP₃ trigonal plane]", "P": "3 Pd at 2.41 Å, 3 Pu at 3.02 Å and 3 Ca at 3.17 Å"}, "shortest_distances_of_other_pairs_Å": {"Ca–Pu": 3.9}, "lowest_mixture_of_other_formulas": [{"formula": "CaPdP", "space_group": "Pmc2_1", "share_of_atoms": 0.5, "formation_energy_eV_per_atom": -1.133, "structure_is_by_analogy": true}, {"formula": "PuPdP", "space_group": "P6_3/mmc", "share_of_atoms": 0.5, "formation_energy_eV_per_atom": -1.195, "structure_is_by_analogy": true}], "energy_above_that_mixture_meV_per_atom": -17}, "structure": {"cell": {"a": 4.158, "c": 7.807}, "sites": [["Ca", "1a", 0, 0, 0], ["Pu", "1b", 0, 0, 0.5], ["Pd", "2d", "1/3", "2/3", 0.2472], ["P", "2d", "1/3", "2/3", 0.7347]], "relaxed_in": "r²SCAN", "before_relaxation": {"source": "a calculated one from the Alexandria database", "space_group": "P-3m1", "cell": {"a": 4.158, "c": 7.843}, "sites": [["Ca", "1a", 0, 0, 0], ["Pu", "1b", 0, 0, 0.5], ["Pd", "2d", "1/3", "2/3", 0.2459], ["P", "2d", "1/3", "2/3", 0.7275]]}}, "notes_on_the_results": {"notes": ["Through its 6 P, Ca shares faces with 2 Pu, edges with 6 Ca and 6 Pd, and corners with 12 Pu and 6 Pd. Through its 6 P, Pu shares faces with 2 Ca, edges with 6 Pu and 6 Pd, and corners with 12 Ca and 6 Pd. Through its 3 P, Pd shares edges with 3 Ca and 3 Pu, and corners with 3 Ca, 3 Pu and 6 Pd (Pd–P–Pd 120°).", "The formation energy is relative to fcc Ca, distorted δ-Pu (not its usual form, antiferromagnetic in r²SCAN, unlike the real metal), fcc Pd (ferromagnetic in r²SCAN, unlike the real metal; the moments lower that metal by about 10 meV per Pd atom) and black P (measured enthalpies usually start from red P or else from white P, which lies higher)."]}, "run_times": {"relaxation_and_ground_state": ["The learned potential PET-OMat, first guess at the structure, which DFT may not use (6 atoms): 4 s on 4 vCPUs (AMD EPYC).", "r²SCAN single point, 6 runs (spin-polarised): from 24 s (6 atoms, 108 k-points) to 2.5 min (6 atoms, 972 k-points) on 4 vCPUs (Intel Xeon), summing to 7.2 min.", "r²SCAN single point, 7 runs (spin-polarised): from 22 s (6 atoms, 1,152 k-points) to 2.2 min (12 atoms, 576 k-points) on 16 vCPUs, summing to 8.0 min.", "r²SCAN relaxation, 2 runs (spin-polarised): 66 s (6 atoms, 405 k-points, 6 steps) and 6.0 min (12 atoms, 576 k-points, 5 steps) on 16 vCPUs (Intel Xeon).", "r²SCAN single point with band energies (12 atoms, 576 k-points, bands at 282 k-points, spin-polarised): 2.8 min on 16 vCPUs (Intel Xeon).", "r²SCAN single point with density of states (12 atoms, 80 k-points, 640-point k-mesh for the density of states, spin-polarised): 50 s on 16 vCPUs (Intel Xeon).", "r²SCAN+SOC single point with density of states (12 atoms, 80 k-points, 640-point k-mesh for the density of states): 11 min on 16 vCPUs (Intel Xeon).", "Together these used 8.4 vCPU-hours."]}}